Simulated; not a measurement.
{"material": "amorphous Ga₀.₈Mg₀.₂O₁.₀₂N₀.₂₅ on 4H-SiC", "family": "amorphous insulators on GaN and silicon carbide", "design": {"channel": "4H-SiC", "host": "Ga", "guest": "Mg", "share": 0.2, "nitrogen": 0.2}, "what": "one periodic stack of amorphous Ga₀.₈Mg₀.₂O₁.₀₂N₀.₂₅ and 4H-SiC(0001), with two interfaces", "formula": "Ga44Mg11C120H24N16O65Si120", "method": "Quenched from the melt with the learned potential PET-MAD, and partly relaxed in r²SCAN with the channel's inner planes held. The barriers use this stack's line-up, HSE06 edges for the channel, and dielectric-dependent PBE0 edges for the vibrating glass. The channel is two mirrored halves, whose backs are capped with hydrogen and face each other across a gap.", "check_against_measurements": {"summary": "Barriers for holes were compared with 18 photoemission values from three groups, mostly of simple oxides on GaN. A change of insulator within one group's values was 0.63 eV off, against 1.03 eV for predicting no change, but among the metal oxides alone it was hardly better than predicting no change. Barriers for electrons failed the same check (1.6 eV off, no better than no change), and oxynitrides, the interface's own dipole and the other properties are unchecked.", "properties": {"barrier for holes": {"bar": "missed, with an error in a change of 0.63 eV, where 0.5 was allowed and predicting no change gives 1.03", "least_change_taken_as_resolved": "0.65 eV"}}, "failed": {"barrier for electrons": "an error in a change of 1.63 eV, against a bar of 0.50 and 1.60 for predicting no change"}}, "known_limit": "Against 12 measured cases on GaN and SiC, ten of this method's conduction edges were within about 0.8 eV, as often high as low. MgO's was about 3 eV too low, and that of an oxide of Al and Ti 1.5 eV too high. So a change in the barrier for electrons between insulators was no better than predicting none.", "caveats": ["By our own rule, a cell is partly crystallised if its cations' strongest Bragg peak is over half a perfect crystal's. Glassy ones have 0.15 to 0.4 of it, and some lie between.", "The hybrid's gaps of these glasses can miss those of real films by about 2 eV either way. Silica's is 9.9 eV against a measured 8.9 (Afanas'ev and Stesmans, 2000), and MgO's barriers on GaN are 2.3 eV for holes and 0.1 for electrons, against a measured 1.2 and 2.8 (Supardan and colleagues, 2019)."], "quench_ps": 13.8, "partly_crystallised": false, "strongest_bragg_peak_of_the_cations": 0.235, "barriers_ev": {"electrons": -1.131, "holes": 1.974}, "r2scan_gap_at_one_k_point_ev": 1.466, "largest_force_left_ev_angstrom": 0.028, "structure_from_learned_potential": {"lattice_angstrom": [[9.228, 5.328, 0.0], [-9.228, 5.328, 0.0], [0.0, 0.0, 47.627]], "sites_fractional": [["Si", 0.004, 0.5061, 0.5759], ["Si", 0.1684, 0.8415, 0.5777], ["Si", 0.0027, 0.0059, 0.5778], ["Si", 0.1689, 0.3384, 0.575], ["Si", 0.335, 0.6735, 0.5768], ["Si", 0.3342, 0.1717, 0.577], ["Si", 0.4989, 0.5055, 0.5766], ["Si", 0.6675, 0.836, 0.5754], ["Si", 0.506, 0.008, 0.5751], ["Si", 0.6697, 0.3422, 0.5731], ["Si", 0.8374, 0.6744, 0.5758], ["Si", 0.8361, 0.1739, 0.5748], ["C", 0.1694, 0.6749, 0.5634], ["C", 0.336, 0.0054, 0.5633], ["C", 0.1681, 0.1703, 0.5631], ["C", 0.3337, 0.5056, 0.5626], ["C", 0.5023, 0.8385, 0.5625], ["C", 0.4989, 0.3377, 0.5626], ["C", 0.6675, 0.6702, 0.5622], ["C", 0.8357, 0.0043, 0.5633], ["C", 0.6703, 0.1736, 0.5614], ["C", 0.8378, 0.5071, 0.5617], ["C", 0.0036, 0.8413, 0.5631], ["C", 0.0029, 0.3384, 0.5619], ["Si", 0.1672, 0.6685, 0.5233], ["Si", 0.3333, 0.0007, 0.5232], ["Si", 0.1667, 0.1667, 0.5231], ["Si", 0.3335, 0.5011, 0.523], ["Si", 0.5001, 0.8338, 0.5228], ["Si", 0.4991, 0.334, 0.5228], ["Si", 0.6666, 0.6671, 0.5228], ["Si", 0.8341, 0.0003, 0.523], ["Si", 0.6673, 0.1676, 0.5221], ["Si", 0.8344, 0.5015, 0.5225], ["Si", 0.0007, 0.8349, 0.5232], ["Si", 0.0005, 0.3342, 0.5225], ["C", 0.1667, 0.5, 0.5094], ["C", 0.3333, 0.8333, 0.5094], ["C", 0.1667, 1.0, 0.5094], ["C", 0.3333, 0.3333, 0.5094], ["C", 0.5, 0.6667, 0.5094], ["C", 0.5, 0.1667, 0.5094], ["C", 0.6667, 0.5, 0.5094], ["C", 0.8333, 0.8333, 0.5094], ["C", 0.6667, 1.0, 0.5094], ["C", 0.8333, 0.3333, 0.5094], ["C", 0.0, 0.6667, 0.5094], ["C", 0.0, 0.1667, 0.5094], ["Si", 0.1667, 0.5, 0.4697], ["Si", 0.3333, 0.8333, 0.4697], ["Si", 0.1667, 1.0, 0.4697], ["Si", 0.3333, 0.3333, 0.4697], ["Si", 0.5, 0.6667, 0.4697], ["Si", 0.5, 0.1667, 0.4697], ["Si", 0.6667, 0.5, 0.4697], ["Si", 0.8333, 0.8333, 0.4697], ["Si", 0.6667, 1.0, 0.4697], ["Si", 0.8333, 0.3333, 0.4697], ["Si", 0.0, 0.6667, 0.4697], ["Si", 0.0, 0.1667, 0.4697], ["C", 0.1667, 0.6667, 0.4564], ["C", 0.3333, 0.0, 0.4564], ["C", 0.1667, 0.1667, 0.4564], ["C", 0.3333, 0.5, 0.4564], ["C", 0.5, 0.8333, 0.4564], ["C", 0.5, 0.3333, 0.4564], ["C", 0.6667, 0.6667, 0.4564], ["C", 0.8333, 0.0, 0.4564], ["C", 0.6667, 0.1667, 0.4564], ["C", 0.8333, 0.5, 0.4564], ["C", 0.0, 0.8333, 0.4564], ["C", 0.0, 0.3333, 0.4564], ["Si", 0.1667, 0.6667, 0.4168], ["Si", 0.3333, 0.0, 0.4168], ["Si", 0.1667, 0.1667, 0.4168], ["Si", 0.3333, 0.5, 0.4168], ["Si", 0.5, 0.8333, 0.4168], ["Si", 0.5, 0.3333, 0.4168], ["Si", 0.6667, 0.6667, 0.4168], ["Si", 0.8333, 0.0, 0.4168], ["Si", 0.6667, 0.1667, 0.4168], ["Si", 0.8333, 0.5, 0.4168], ["Si", 0.0, 0.8333, 0.4168], ["Si", 0.0, 0.3333, 0.4168], ["C", 1.0, 0.5, 0.4037], ["C", 0.1667, 0.8333, 0.4037], ["C", 0.0, 0.0, 0.4037], ["C", 0.1667, 0.3333, 0.4037], ["C", 0.3333, 0.6667, 0.4037], ["C", 0.3333, 0.1667, 0.4037], ["C", 0.5, 0.5, 0.4037], ["C", 0.6667, 0.8333, 0.4037], ["C", 0.5, 1.0, 0.4037], ["C", 0.6667, 0.3333, 0.4037], ["C", 0.8333, 0.6667, 0.4037], ["C", 0.8333, 0.1667, 0.4037], ["Si", 1.0, 0.5, 0.3639], ["Si", 0.1667, 0.8333, 0.3639], ["Si", 0.0, 0.0, 0.3639], ["Si", 0.1667, 0.3333, 0.3639], ["Si", 0.3333, 0.6667, 0.3639], ["Si", 0.3333, 0.1667, 0.3639], ["Si", 0.5, 0.5, 0.3639], ["Si", 0.6667, 0.8333, 0.3639], ["Si", 0.5, 1.0, 0.3639], ["Si", 0.6667, 0.3333, 0.3639], ["Si", 0.8333, 0.6667, 0.3639], ["Si", 0.8333, 0.1667, 0.3639], ["C", 0.1667, 0.6667, 0.3507], ["C", 0.3333, 0.0, 0.3507], ["C", 0.1667, 0.1667, 0.3507], ["C", 0.3333, 0.5, 0.3507], ["C", 0.5, 0.8333, 0.3507], ["C", 0.5, 0.3333, 0.3507], ["C", 0.6667, 0.6667, 0.3507], ["C", 0.8333, 0.0, 0.3507], ["C", 0.6667, 0.1667, 0.3507], ["C", 0.8333, 0.5, 0.3507], ["C", 0.0, 0.8333, 0.3507], ["C", 0.0, 0.3333, 0.3507], ["H", 0.1667, 0.6667, 0.3282], ["H", 0.3333, 0.0, 0.3282], ["H", 0.1667, 0.1667, 0.3282], ["H", 0.3333, 0.5, 0.3282], ["H", 0.5, 0.8333, 0.3282], ["H", 0.5, 0.3333, 0.3282], ["H", 0.6667, 0.6667, 0.3282], ["H", 0.8333, 0.0, 0.3282], ["H", 0.6667, 0.1667, 0.3282], ["H", 0.8333, 0.5, 0.3282], ["H", 0.0, 0.8333, 0.3282], ["H", 0.0, 0.3333, 0.3282], ["Si", 0.9963, 0.4996, 0.9999], ["Si", 0.1668, 0.831, 0.9998], ["Si", 0.9982, 0.9992, 0.9989], ["Si", 0.16, 0.3297, 0.9992], ["Si", 0.3272, 0.6608, 0.0014], ["Si", 0.3277, 0.1644, 0.9983], ["Si", 0.4907, 0.4945, 0.0027], ["Si", 0.6615, 0.8294, 0.9993], ["Si", 0.5002, 0.002, 0.9991], ["Si", 0.664, 0.3324, 0.0011], ["Si", 0.8233, 0.6629, 0.0004], ["Si", 0.8328, 0.1648, 0.9983], ["C", 0.1622, 0.6651, 0.0138], ["C", 0.3314, 0.9997, 0.0127], ["C", 0.1629, 0.1639, 0.0128], ["C", 0.3251, 0.4945, 0.0144], ["C", 0.4975, 0.8329, 0.0127], ["C", 0.4952, 0.3282, 0.0134], ["C", 0.6606, 0.6647, 0.0139], ["C", 0.8307, 0.9969, 0.012], ["C", 0.6672, 0.1664, 0.0126], ["C", 0.8293, 0.4998, 0.0135], ["C", 0.9966, 0.8307, 0.0114], ["C", 0.9956, 0.3318, 0.0126], ["Si", 0.1659, 0.6666, 0.0531], ["Si", 0.3331, 0.0001, 0.0525], ["Si", 0.1662, 0.1661, 0.0525], ["Si", 0.3313, 0.4987, 0.0534], ["Si", 0.4999, 0.8338, 0.0526], ["Si", 0.4987, 0.3315, 0.053], ["Si", 0.6659, 0.6669, 0.0532], ["Si", 0.8331, 0.9997, 0.0523], ["Si", 0.667, 0.1664, 0.0526], ["Si", 0.8327, 0.5, 0.0531], ["Si", 0.9998, 0.8332, 0.0523], ["Si", 0.9992, 0.3329, 0.0524], ["C", 0.1667, 0.5, 0.066], ["C", 0.3333, 0.8333, 0.066], ["C", 0.1667, 1.0, 0.066], ["C", 0.3333, 0.3333, 0.066], ["C", 0.5, 0.6667, 0.066], ["C", 0.5, 0.1667, 0.066], ["C", 0.6667, 0.5, 0.066], ["C", 0.8333, 0.8333, 0.066], ["C", 0.6667, 1.0, 0.066], ["C", 0.8333, 0.3333, 0.066], ["C", 0.0, 0.6667, 0.066], ["C", 0.0, 0.1667, 0.066], ["Si", 0.1667, 0.5, 0.1057], ["Si", 0.3333, 0.8333, 0.1057], ["Si", 0.1667, 1.0, 0.1057], ["Si", 0.3333, 0.3333, 0.1057], ["Si", 0.5, 0.6667, 0.1057], ["Si", 0.5, 0.1667, 0.1057], ["Si", 0.6667, 0.5, 0.1057], ["Si", 0.8333, 0.8333, 0.1057], ["Si", 0.6667, 1.0, 0.1057], ["Si", 0.8333, 0.3333, 0.1057], ["Si", 0.0, 0.6667, 0.1057], ["Si", 0.0, 0.1667, 0.1057], ["C", 0.1667, 0.6667, 0.119], ["C", 0.3333, 0.0, 0.119], ["C", 0.1667, 0.1667, 0.119], ["C", 0.3333, 0.5, 0.119], ["C", 0.5, 0.8333, 0.119], ["C", 0.5, 0.3333, 0.119], ["C", 0.6667, 0.6667, 0.119], ["C", 0.8333, 0.0, 0.119], ["C", 0.6667, 0.1667, 0.119], ["C", 0.8333, 0.5, 0.119], ["C", 0.0, 0.8333, 0.119], ["C", 0.0, 0.3333, 0.119], ["Si", 0.1667, 0.6667, 0.1586], ["Si", 0.3333, 0.0, 0.1586], ["Si", 0.1667, 0.1667, 0.1586], ["Si", 0.3333, 0.5, 0.1586], ["Si", 0.5, 0.8333, 0.1586], ["Si", 0.5, 0.3333, 0.1586], ["Si", 0.6667, 0.6667, 0.1586], ["Si", 0.8333, 0.0, 0.1586], ["Si", 0.6667, 0.1667, 0.1586], ["Si", 0.8333, 0.5, 0.1586], ["Si", 0.0, 0.8333, 0.1586], ["Si", 0.0, 0.3333, 0.1586], ["C", 1.0, 0.5, 0.1717], ["C", 0.1667, 0.8333, 0.1717], ["C", 0.0, 0.0, 0.1717], ["C", 0.1667, 0.3333, 0.1717], ["C", 0.3333, 0.6667, 0.1717], ["C", 0.3333, 0.1667, 0.1717], ["C", 0.5, 0.5, 0.1717], ["C", 0.6667, 0.8333, 0.1717], ["C", 0.5, 1.0, 0.1717], ["C", 0.6667, 0.3333, 0.1717], ["C", 0.8333, 0.6667, 0.1717], ["C", 0.8333, 0.1667, 0.1717], ["Si", 1.0, 0.5, 0.2115], ["Si", 0.1667, 0.8333, 0.2115], ["Si", 0.0, 0.0, 0.2115], ["Si", 0.1667, 0.3333, 0.2115], ["Si", 0.3333, 0.6667, 0.2115], ["Si", 0.3333, 0.1667, 0.2115], ["Si", 0.5, 0.5, 0.2115], ["Si", 0.6667, 0.8333, 0.2115], ["Si", 0.5, 1.0, 0.2115], ["Si", 0.6667, 0.3333, 0.2115], ["Si", 0.8333, 0.6667, 0.2115], ["Si", 0.8333, 0.1667, 0.2115], ["C", 0.1667, 0.6667, 0.2247], ["C", 0.3333, 0.0, 0.2247], ["C", 0.1667, 0.1667, 0.2247], ["C", 0.3333, 0.5, 0.2247], ["C", 0.5, 0.8333, 0.2247], ["C", 0.5, 0.3333, 0.2247], ["C", 0.6667, 0.6667, 0.2247], ["C", 0.8333, 0.0, 0.2247], ["C", 0.6667, 0.1667, 0.2247], ["C", 0.8333, 0.5, 0.2247], ["C", 0.0, 0.8333, 0.2247], ["C", 0.0, 0.3333, 0.2247], ["H", 0.1667, 0.6667, 0.2472], ["H", 0.3333, 0.0, 0.2472], ["H", 0.1667, 0.1667, 0.2472], ["H", 0.3333, 0.5, 0.2472], ["H", 0.5, 0.8333, 0.2472], ["H", 0.5, 0.3333, 0.2472], ["H", 0.6667, 0.6667, 0.2472], ["H", 0.8333, 0.0, 0.2472], ["H", 0.6667, 0.1667, 0.2472], ["H", 0.8333, 0.5, 0.2472], ["H", 0.0, 0.8333, 0.2472], ["H", 0.0, 0.3333, 0.2472], ["Mg", 0.8872, 0.8808, 0.8428], ["O", 0.1508, 0.3168, 0.9652], ["O", 0.9792, 0.2641, 0.7117], ["Mg", 0.6474, 0.9662, 0.9358], ["O", 0.0251, 0.6874, 0.6577], ["N", 0.0003, 0.0095, 0.6162], ["O", 0.2197, 0.8142, 0.8086], ["Ga", 0.861, 0.5173, 0.6712], ["O", 0.3538, 0.156, 0.8171], ["Ga", 0.7793, 0.0507, 0.8778], ["O", 0.1235, 0.9078, 0.9111], ["Ga", 0.0103, 0.0855, 0.7633], ["Ga", 0.6178, 0.6413, 0.9475], ["O", 0.6031, 0.0279, 0.8887], ["O", 0.3236, 0.3227, 0.7601], ["N", 0.8336, 0.1788, 0.6117], ["Ga", 0.619, 0.598, 0.7943], ["O", 0.6494, 0.4281, 0.8006], ["O", 0.9918, 0.7817, 0.8584], ["Ga", 0.998, 0.282, 0.8234], ["N", 0.5223, 0.6972, 0.6679], ["Ga", 0.8827, 0.626, 0.8314], ["Ga", 0.5622, 0.0279, 0.676], ["O", 0.6772, 0.481, 0.6618], ["O", 0.6652, 0.8397, 0.6107], ["O", 0.7369, 0.9235, 0.8483], ["Ga", 0.8042, 0.4141, 0.7852], ["N", 0.5003, 0.5106, 0.6125], ["Ga", 0.6612, 0.8062, 0.7497], ["Ga", 0.1681, 0.1231, 0.8171], ["O", 0.3267, 0.4426, 0.7082], ["O", 0.245, 0.5639, 0.7763], ["Mg", 0.324, 0.3635, 0.9398], ["N", 0.5049, 0.0081, 0.9627], ["O", 0.8534, 0.4971, 0.8592], ["O", 0.8279, 0.2844, 0.8117], ["Ga", 0.985, 0.1533, 0.9411], ["Ga", 0.5146, 0.3268, 0.8281], ["Ga", 0.9846, 0.8169, 0.6325], ["Ga", 0.3932, 0.6372, 0.6972], ["Ga", 0.9762, 0.9135, 0.7037], ["O", 0.7942, 0.6447, 0.9656], ["O", 0.2633, 0.2119, 0.6683], ["N", 0.4266, 0.7003, 0.8513], ["Mg", 0.6991, 0.1047, 0.7879], ["Ga", 0.8198, 0.006, 0.6284], ["O", 0.1431, 0.7417, 0.7543], ["Ga", 0.2196, 0.57, 0.8599], ["Ga", 0.4892, 0.6656, 0.6294], ["O", 0.67, 0.3507, 0.6078], ["Ga", 0.7101, 0.8299, 0.6792], ["N", 0.9259, 0.2349, 0.8621], ["N", 0.092, 0.0749, 0.8546], ["O", 0.6012, 0.2304, 0.8495], ["N", 0.3269, 0.1662, 0.9611], ["Mg", 0.6284, 0.4505, 0.8966], ["Ga", 0.8019, 0.3128, 0.8509], ["Ga", 0.3488, 0.8174, 0.9498], ["Ga", 0.1594, 0.2616, 0.6967], ["O", 0.984, 0.5049, 0.966], ["O", 0.5237, 0.2397, 0.9111], ["O", 0.2511, 0.4146, 0.8676], ["O", 0.0511, 0.2578, 0.6597], ["Mg", 0.3975, 0.8223, 0.8839], ["N", 0.7411, 0.2725, 0.7576], ["Ga", 0.441, 0.5319, 0.8524], ["N", 0.7344, 0.0156, 0.665], ["Ga", 0.1891, 0.7752, 0.68], ["O", 0.5277, 0.332, 0.7141], ["O", 0.1695, 0.8617, 0.6124], ["Mg", 0.3572, 0.0129, 0.6314], ["Ga", 0.0054, 0.3485, 0.6284], ["O", 0.5466, 0.1717, 0.6558], ["Ga", 0.1721, 0.1853, 0.6329], ["O", 0.8362, 0.1517, 0.9639], ["O", 0.1609, 0.3305, 0.6102], ["Ga", 0.8322, 0.5024, 0.9491], ["Ga", 0.1436, 0.6164, 0.8002], ["Ga", 0.4609, 0.4317, 0.7352], ["O", 0.2248, 0.6588, 0.7046], ["O", 0.0139, 0.5005, 0.6097], ["O", 0.0579, 0.9674, 0.7881], ["O", 0.4504, 0.8105, 0.921], ["O", 0.3156, 0.6535, 0.9679], ["O", 0.5361, 0.4357, 0.8602], ["Ga", 0.6708, 0.5209, 0.625], ["Ga", 0.6963, 0.3367, 0.7239], ["O", 0.3638, 0.913, 0.6677], ["Ga", 0.0193, 0.6499, 0.7254], ["O", 0.5206, 0.0313, 0.6093], ["O", 0.823, 0.5309, 0.9131], ["O", 0.1397, 0.2269, 0.9152], ["O", 0.1075, 0.4856, 0.8286], ["Ga", 0.5676, 0.8328, 0.8251], ["N", 0.0983, 0.2337, 0.7969], ["N", 0.8613, 0.503, 0.7105], ["O", 0.3464, 0.6812, 0.6109], ["O", 0.9029, 0.8711, 0.6666], ["O", 0.4783, 0.4903, 0.9689], ["O", 0.1802, 0.8373, 0.9644], ["O", 0.8353, 0.0359, 0.9142], ["O", 0.5466, 0.9826, 0.8123], ["O", 0.3373, 0.9759, 0.8669], ["O", 0.0084, 0.0045, 0.9633], ["Ga", 0.1024, 0.2311, 0.8776], ["O", 0.6859, 0.1589, 0.7056], ["O", 0.7809, 0.8313, 0.7158], ["O", 0.7671, 0.7, 0.8215], ["N", 0.8057, 0.0241, 0.7608], ["O", 0.0905, 0.8296, 0.707], ["O", 0.5318, 0.5346, 0.9172], ["O", 0.666, 0.3364, 0.9658], ["O", 0.4302, 0.472, 0.8129], ["Ga", 0.5005, 0.1738, 0.9479], ["Mg", 0.4853, 0.3089, 0.6731], ["Ga", 0.1649, 0.9929, 0.9451], ["Ga", 0.2756, 0.4123, 0.7861], ["Ga", 0.1513, 0.9552, 0.8738], ["Ga", 0.6822, 0.2081, 0.6274], ["O", 0.6125, 0.5955, 0.7541], ["N", 0.8388, 0.6745, 0.6112], ["Ga", 0.8203, 0.1723, 0.7363], ["Ga", 0.8696, 0.2079, 0.6791], ["O", 0.1792, 0.6685, 0.8848], ["Mg", 0.9887, 0.6447, 0.8888], ["Mg", 0.3039, 0.7064, 0.7459], ["O", 0.0805, 0.0898, 0.7237], ["O", 0.8568, 0.3469, 0.6561], ["O", 0.3213, 0.1658, 0.612], ["O", 0.6587, 0.8161, 0.9642], ["Ga", 0.5096, 0.1269, 0.8813], ["N", 0.9547, 0.6025, 0.796], ["Ga", 0.0785, 0.8071, 0.7842], ["O", 0.5988, 0.7656, 0.7903], ["O", 0.4895, 0.759, 0.7295], ["Mg", 0.3803, 0.9882, 0.8245]]}, "structure_after_r2scan": {"lattice_angstrom": [[9.228, 5.328, 0.0], [-9.228, 5.328, 0.0], [0.0, 0.0, 47.627]], "sites_fractional": [["Si", 0.0041, 0.5031, 0.5757], ["Si", 0.1691, 0.8385, 0.5773], ["Si", 0.0037, 0.0032, 0.5774], ["Si", 0.1701, 0.3363, 0.5746], ["Si", 0.3358, 0.6707, 0.5768], ["Si", 0.335, 0.1694, 0.5767], ["Si", 0.5003, 0.5029, 0.5764], ["Si", 0.6674, 0.8337, 0.5747], ["Si", 0.5059, 0.0053, 0.5747], ["Si", 0.6699, 0.3393, 0.573], ["Si", 0.8376, 0.6714, 0.5758], ["Si", 0.8364, 0.1711, 0.5743], ["C", 0.1697, 0.6722, 0.5635], ["C", 0.3362, 0.0031, 0.5632], ["C", 0.169, 0.1684, 0.5629], ["C", 0.3348, 0.5036, 0.5626], ["C", 0.5022, 0.8364, 0.5623], ["C", 0.4999, 0.3355, 0.5626], ["C", 0.6682, 0.6683, 0.5621], ["C", 0.8362, 0.002, 0.563], ["C", 0.6706, 0.1715, 0.5613], ["C", 0.8378, 0.5045, 0.5618], ["C", 0.004, 0.8385, 0.5631], ["C", 0.0036, 0.336, 0.5617], ["Si", 0.1673, 0.668, 0.5233], ["Si", 0.3334, 0.0002, 0.523], ["Si", 0.1669, 0.1663, 0.5229], ["Si", 0.3337, 0.5008, 0.5229], ["Si", 0.4999, 0.8333, 0.5227], ["Si", 0.4992, 0.3336, 0.5227], ["Si", 0.6667, 0.6666, 0.5227], ["Si", 0.8342, 0.9999, 0.5228], ["Si", 0.6674, 0.1674, 0.522], ["Si", 0.8345, 0.5011, 0.5225], ["Si", 0.0007, 0.8343, 0.5231], ["Si", 0.0006, 0.3339, 0.5224], ["C", 0.1667, 0.5, 0.5094], ["C", 0.3333, 0.8333, 0.5094], ["C", 0.1667, 1.0, 0.5094], ["C", 0.3333, 0.3333, 0.5094], ["C", 0.5, 0.6667, 0.5094], ["C", 0.5, 0.1667, 0.5094], ["C", 0.6667, 0.5, 0.5094], ["C", 0.8333, 0.8333, 0.5094], ["C", 0.6667, 1.0, 0.5094], ["C", 0.8333, 0.3333, 0.5094], ["C", 0.0, 0.6667, 0.5094], ["C", 0.0, 0.1667, 0.5094], ["Si", 0.1667, 0.5, 0.4697], ["Si", 0.3333, 0.8333, 0.4697], ["Si", 0.1667, 1.0, 0.4697], ["Si", 0.3333, 0.3333, 0.4697], ["Si", 0.5, 0.6667, 0.4697], ["Si", 0.5, 0.1667, 0.4697], ["Si", 0.6667, 0.5, 0.4697], ["Si", 0.8333, 0.8333, 0.4697], ["Si", 0.6667, 1.0, 0.4697], ["Si", 0.8333, 0.3333, 0.4697], ["Si", 0.0, 0.6667, 0.4697], ["Si", 0.0, 0.1667, 0.4697], ["C", 0.1667, 0.6667, 0.4564], ["C", 0.3333, 0.0, 0.4564], ["C", 0.1667, 0.1667, 0.4564], ["C", 0.3333, 0.5, 0.4564], ["C", 0.5, 0.8333, 0.4564], ["C", 0.5, 0.3333, 0.4564], ["C", 0.6667, 0.6667, 0.4564], ["C", 0.8333, 0.0, 0.4564], ["C", 0.6667, 0.1667, 0.4564], ["C", 0.8333, 0.5, 0.4564], ["C", 0.0, 0.8333, 0.4564], ["C", 0.0, 0.3333, 0.4564], ["Si", 0.1667, 0.6667, 0.4168], ["Si", 0.3333, 0.0, 0.4168], ["Si", 0.1667, 0.1667, 0.4168], ["Si", 0.3333, 0.5, 0.4168], ["Si", 0.5, 0.8333, 0.4168], ["Si", 0.5, 0.3333, 0.4168], ["Si", 0.6667, 0.6667, 0.4168], ["Si", 0.8333, 0.0, 0.4168], ["Si", 0.6667, 0.1667, 0.4168], ["Si", 0.8333, 0.5, 0.4168], ["Si", 0.0, 0.8333, 0.4168], ["Si", 0.0, 0.3333, 0.4168], ["C", 1.0, 0.5, 0.4037], ["C", 0.1667, 0.8333, 0.4037], ["C", 0.0, 0.0, 0.4037], ["C", 0.1667, 0.3333, 0.4037], ["C", 0.3333, 0.6667, 0.4037], ["C", 0.3333, 0.1667, 0.4037], ["C", 0.5, 0.5, 0.4037], ["C", 0.6667, 0.8333, 0.4037], ["C", 0.5, 1.0, 0.4037], ["C", 0.6667, 0.3333, 0.4037], ["C", 0.8333, 0.6667, 0.4037], ["C", 0.8333, 0.1667, 0.4037], ["Si", 1.0, 0.5, 0.3639], ["Si", 0.1667, 0.8333, 0.3639], ["Si", 0.0, 0.0, 0.3639], ["Si", 0.1667, 0.3333, 0.3639], ["Si", 0.3333, 0.6667, 0.3639], ["Si", 0.3333, 0.1667, 0.3639], ["Si", 0.5, 0.5, 0.3639], ["Si", 0.6667, 0.8333, 0.3639], ["Si", 0.5, 1.0, 0.3639], ["Si", 0.6667, 0.3333, 0.3639], ["Si", 0.8333, 0.6667, 0.3639], ["Si", 0.8333, 0.1667, 0.3639], ["C", 0.1667, 0.6667, 0.3507], ["C", 0.3333, 0.0, 0.3507], ["C", 0.1667, 0.1667, 0.3507], ["C", 0.3333, 0.5, 0.3507], ["C", 0.5, 0.8333, 0.3507], ["C", 0.5, 0.3333, 0.3507], ["C", 0.6667, 0.6667, 0.3507], ["C", 0.8333, 0.0, 0.3507], ["C", 0.6667, 0.1667, 0.3507], ["C", 0.8333, 0.5, 0.3507], ["C", 0.0, 0.8333, 0.3507], ["C", 0.0, 0.3333, 0.3507], ["H", 0.1667, 0.6667, 0.3282], ["H", 0.3333, 0.0, 0.3282], ["H", 0.1667, 0.1667, 0.3282], ["H", 0.3333, 0.5, 0.3282], ["H", 0.5, 0.8333, 0.3282], ["H", 0.5, 0.3333, 0.3282], ["H", 0.6667, 0.6667, 0.3282], ["H", 0.8333, 0.0, 0.3282], ["H", 0.6667, 0.1667, 0.3282], ["H", 0.8333, 0.5, 0.3282], ["H", 0.0, 0.8333, 0.3282], ["H", 0.0, 0.3333, 0.3282], ["Si", 0.9976, 0.4981, 0.9999], ["Si", 0.1671, 0.829, 0.0001], ["Si", 0.9989, 0.9967, 0.9991], ["Si", 0.1597, 0.3276, 0.9992], ["Si", 0.3276, 0.6593, 0.0011], ["Si", 0.3292, 0.1632, 0.9986], ["Si", 0.4914, 0.4934, 0.0019], ["Si", 0.6621, 0.827, 0.9993], ["Si", 0.5002, 0.9994, 0.9993], ["Si", 0.6647, 0.3309, 0.001], ["Si", 0.8247, 0.661, 0.0002], ["Si", 0.8328, 0.1626, 0.9981], ["C", 0.163, 0.6634, 0.0138], ["C", 0.3318, 0.9982, 0.0129], ["C", 0.1636, 0.1627, 0.0127], ["C", 0.326, 0.4931, 0.014], ["C", 0.4981, 0.8308, 0.0127], ["C", 0.4964, 0.3281, 0.0131], ["C", 0.6613, 0.6626, 0.0135], ["C", 0.8311, 0.9952, 0.0119], ["C", 0.6674, 0.1649, 0.0125], ["C", 0.8301, 0.4981, 0.0133], ["C", 0.9969, 0.8286, 0.0115], ["C", 0.9958, 0.3301, 0.0125], ["Si", 0.1659, 0.6662, 0.053], ["Si", 0.3332, 0.9999, 0.0525], ["Si", 0.1664, 0.166, 0.0525], ["Si", 0.3313, 0.4984, 0.0531], ["Si", 0.4999, 0.8333, 0.0525], ["Si", 0.4988, 0.3316, 0.0529], ["Si", 0.6658, 0.6663, 0.0531], ["Si", 0.8331, 0.9993, 0.0522], ["Si", 0.6672, 0.1662, 0.0525], ["Si", 0.8328, 0.4997, 0.053], ["Si", 0.9996, 0.8326, 0.0524], ["Si", 0.9992, 0.3326, 0.0524], ["C", 0.1667, 0.5, 0.066], ["C", 0.3333, 0.8333, 0.066], ["C", 0.1667, 1.0, 0.066], ["C", 0.3333, 0.3333, 0.066], ["C", 0.5, 0.6667, 0.066], ["C", 0.5, 0.1667, 0.066], ["C", 0.6667, 0.5, 0.066], ["C", 0.8333, 0.8333, 0.066], ["C", 0.6667, 1.0, 0.066], ["C", 0.8333, 0.3333, 0.066], ["C", 0.0, 0.6667, 0.066], ["C", 0.0, 0.1667, 0.066], ["Si", 0.1667, 0.5, 0.1057], ["Si", 0.3333, 0.8333, 0.1057], ["Si", 0.1667, 1.0, 0.1057], ["Si", 0.3333, 0.3333, 0.1057], ["Si", 0.5, 0.6667, 0.1057], ["Si", 0.5, 0.1667, 0.1057], ["Si", 0.6667, 0.5, 0.1057], ["Si", 0.8333, 0.8333, 0.1057], ["Si", 0.6667, 1.0, 0.1057], ["Si", 0.8333, 0.3333, 0.1057], ["Si", 0.0, 0.6667, 0.1057], ["Si", 0.0, 0.1667, 0.1057], ["C", 0.1667, 0.6667, 0.119], ["C", 0.3333, 0.0, 0.119], ["C", 0.1667, 0.1667, 0.119], ["C", 0.3333, 0.5, 0.119], ["C", 0.5, 0.8333, 0.119], ["C", 0.5, 0.3333, 0.119], ["C", 0.6667, 0.6667, 0.119], ["C", 0.8333, 0.0, 0.119], ["C", 0.6667, 0.1667, 0.119], ["C", 0.8333, 0.5, 0.119], ["C", 0.0, 0.8333, 0.119], ["C", 0.0, 0.3333, 0.119], ["Si", 0.1667, 0.6667, 0.1586], ["Si", 0.3333, 0.0, 0.1586], ["Si", 0.1667, 0.1667, 0.1586], ["Si", 0.3333, 0.5, 0.1586], ["Si", 0.5, 0.8333, 0.1586], ["Si", 0.5, 0.3333, 0.1586], ["Si", 0.6667, 0.6667, 0.1586], ["Si", 0.8333, 0.0, 0.1586], ["Si", 0.6667, 0.1667, 0.1586], ["Si", 0.8333, 0.5, 0.1586], ["Si", 0.0, 0.8333, 0.1586], ["Si", 0.0, 0.3333, 0.1586], ["C", 1.0, 0.5, 0.1717], ["C", 0.1667, 0.8333, 0.1717], ["C", 0.0, 0.0, 0.1717], ["C", 0.1667, 0.3333, 0.1717], ["C", 0.3333, 0.6667, 0.1717], ["C", 0.3333, 0.1667, 0.1717], ["C", 0.5, 0.5, 0.1717], ["C", 0.6667, 0.8333, 0.1717], ["C", 0.5, 1.0, 0.1717], ["C", 0.6667, 0.3333, 0.1717], ["C", 0.8333, 0.6667, 0.1717], ["C", 0.8333, 0.1667, 0.1717], ["Si", 1.0, 0.5, 0.2115], ["Si", 0.1667, 0.8333, 0.2115], ["Si", 0.0, 0.0, 0.2115], ["Si", 0.1667, 0.3333, 0.2115], ["Si", 0.3333, 0.6667, 0.2115], ["Si", 0.3333, 0.1667, 0.2115], ["Si", 0.5, 0.5, 0.2115], ["Si", 0.6667, 0.8333, 0.2115], ["Si", 0.5, 1.0, 0.2115], ["Si", 0.6667, 0.3333, 0.2115], ["Si", 0.8333, 0.6667, 0.2115], ["Si", 0.8333, 0.1667, 0.2115], ["C", 0.1667, 0.6667, 0.2247], ["C", 0.3333, 0.0, 0.2247], ["C", 0.1667, 0.1667, 0.2247], ["C", 0.3333, 0.5, 0.2247], ["C", 0.5, 0.8333, 0.2247], ["C", 0.5, 0.3333, 0.2247], ["C", 0.6667, 0.6667, 0.2247], ["C", 0.8333, 0.0, 0.2247], ["C", 0.6667, 0.1667, 0.2247], ["C", 0.8333, 0.5, 0.2247], ["C", 0.0, 0.8333, 0.2247], ["C", 0.0, 0.3333, 0.2247], ["H", 0.1667, 0.6667, 0.2472], ["H", 0.3333, 0.0, 0.2472], ["H", 0.1667, 0.1667, 0.2472], ["H", 0.3333, 0.5, 0.2472], ["H", 0.5, 0.8333, 0.2472], ["H", 0.5, 0.3333, 0.2472], ["H", 0.6667, 0.6667, 0.2472], ["H", 0.8333, 0.0, 0.2472], ["H", 0.6667, 0.1667, 0.2472], ["H", 0.8333, 0.5, 0.2472], ["H", 0.0, 0.8333, 0.2472], ["H", 0.0, 0.3333, 0.2472], ["Mg", 0.898, 0.8532, 0.844], ["O", 0.1486, 0.3116, 0.965], ["O", 0.9912, 0.2455, 0.7112], ["Mg", 0.6516, 0.9622, 0.9369], ["O", 0.033, 0.6761, 0.6572], ["N", 0.0017, 0.0047, 0.6157], ["O", 0.2365, 0.7919, 0.8081], ["Ga", 0.8682, 0.508, 0.6709], ["O", 0.366, 0.1341, 0.8166], ["Ga", 0.7894, 0.0266, 0.8781], ["O", 0.1479, 0.9093, 0.9118], ["Ga", 0.0236, 0.0636, 0.7631], ["Ga", 0.6242, 0.6393, 0.9472], ["O", 0.6152, 0.0117, 0.8867], ["O", 0.34, 0.3045, 0.7593], ["N", 0.8352, 0.1735, 0.6113], ["Ga", 0.6345, 0.5768, 0.7942], ["O", 0.663, 0.4057, 0.7999], ["O", 0.004, 0.7549, 0.8593], ["Ga", 0.011, 0.2573, 0.8229], ["N", 0.5338, 0.6955, 0.6672], ["Ga", 0.8989, 0.602, 0.8314], ["Ga", 0.572, 0.0151, 0.6751], ["O", 0.6838, 0.4727, 0.6619], ["O", 0.666, 0.8367, 0.61], ["O", 0.7467, 0.8939, 0.8496], ["Ga", 0.8187, 0.3919, 0.7851], ["N", 0.503, 0.5063, 0.6126], ["Ga", 0.6756, 0.7869, 0.7495], ["Ga", 0.1786, 0.0962, 0.8168], ["O", 0.3418, 0.4282, 0.7076], ["O", 0.2572, 0.5384, 0.7758], ["Mg", 0.32, 0.3502, 0.9413], ["N", 0.5048, 0.0041, 0.9629], ["O", 0.8706, 0.4684, 0.8579], ["O", 0.841, 0.2596, 0.8112], ["Ga", 0.9864, 0.1453, 0.9419], ["Ga", 0.5272, 0.3059, 0.8276], ["Ga", 0.9896, 0.8108, 0.6319], ["Ga", 0.4076, 0.6235, 0.6968], ["Ga", 0.9886, 0.895, 0.7039], ["O", 0.7974, 0.6414, 0.965], ["O", 0.2685, 0.197, 0.6682], ["N", 0.4367, 0.6763, 0.851], ["Mg", 0.713, 0.0822, 0.7873], ["Ga", 0.8231, 0.0006, 0.6272], ["O", 0.1586, 0.7196, 0.7538], ["Ga", 0.2312, 0.543, 0.86], ["Ga", 0.4948, 0.6639, 0.6286], ["O", 0.6707, 0.3452, 0.608], ["Ga", 0.7249, 0.8221, 0.6787], ["N", 0.9368, 0.2076, 0.8611], ["N", 0.1032, 0.0497, 0.8544], ["O", 0.6093, 0.2056, 0.8485], ["N", 0.3305, 0.1652, 0.9612], ["Mg", 0.6327, 0.4343, 0.8975], ["Ga", 0.8088, 0.2813, 0.8503], ["Ga", 0.3485, 0.8159, 0.9498], ["Ga", 0.1694, 0.2463, 0.6966], ["O", 0.9874, 0.503, 0.9659], ["O", 0.5276, 0.2221, 0.9104], ["O", 0.2639, 0.3881, 0.8671], ["O", 0.0625, 0.2527, 0.659], ["Mg", 0.405, 0.8005, 0.8833], ["N", 0.7567, 0.2534, 0.757], ["Ga", 0.4541, 0.5098, 0.8523], ["N", 0.7462, 0.006, 0.6644], ["Ga", 0.1992, 0.7609, 0.6788], ["O", 0.5423, 0.3153, 0.7139], ["O", 0.1717, 0.8586, 0.6123], ["Mg", 0.3602, 0.0081, 0.6314], ["Ga", 0.0074, 0.3427, 0.6277], ["O", 0.5556, 0.1622, 0.6563], ["Ga", 0.1729, 0.1794, 0.6326], ["O", 0.8358, 0.1477, 0.9635], ["O", 0.1622, 0.3262, 0.6097], ["Ga", 0.8345, 0.4979, 0.9493], ["Ga", 0.1597, 0.5931, 0.8004], ["Ga", 0.4765, 0.4159, 0.7347], ["O", 0.2354, 0.6426, 0.7038], ["O", 0.0119, 0.494, 0.6095], ["O", 0.0728, 0.9428, 0.7871], ["O", 0.4534, 0.8127, 0.9212], ["O", 0.3163, 0.6523, 0.9675], ["O", 0.5524, 0.4167, 0.8598], ["Ga", 0.6727, 0.5152, 0.6252], ["Ga", 0.711, 0.3192, 0.7235], ["O", 0.3728, 0.9027, 0.6671], ["Ga", 0.0398, 0.629, 0.7242], ["O", 0.5213, 0.0275, 0.6089], ["O", 0.8286, 0.5111, 0.9125], ["O", 0.1424, 0.2114, 0.9157], ["O", 0.1242, 0.4599, 0.828], ["Ga", 0.5809, 0.8101, 0.8254], ["N", 0.1115, 0.2087, 0.7964], ["N", 0.8741, 0.4872, 0.71], ["O", 0.3486, 0.6772, 0.6109], ["O", 0.9184, 0.8619, 0.6668], ["O", 0.4795, 0.4891, 0.9679], ["O", 0.1807, 0.8354, 0.9648], ["O", 0.8394, 0.0217, 0.9152], ["O", 0.5614, 0.9599, 0.8119], ["O", 0.3477, 0.9529, 0.8663], ["O", 0.011, 0.9995, 0.9636], ["Ga", 0.1121, 0.2057, 0.8775], ["O", 0.6963, 0.1408, 0.7056], ["O", 0.7921, 0.8141, 0.7151], ["O", 0.7848, 0.6772, 0.8211], ["N", 0.8188, 0.003, 0.7601], ["O", 0.1032, 0.8118, 0.7071], ["O", 0.5519, 0.5391, 0.9156], ["O", 0.6663, 0.3336, 0.9655], ["O", 0.4446, 0.4492, 0.8127], ["Ga", 0.5023, 0.1687, 0.9481], ["Mg", 0.4933, 0.2968, 0.6734], ["Ga", 0.1695, 0.9914, 0.9456], ["Ga", 0.289, 0.3877, 0.786], ["Ga", 0.1631, 0.9313, 0.8741], ["Ga", 0.6841, 0.2013, 0.6266], ["O", 0.6289, 0.5778, 0.7538], ["N", 0.8392, 0.6708, 0.6113], ["Ga", 0.8315, 0.1505, 0.7356], ["Ga", 0.8816, 0.1989, 0.6783], ["O", 0.1886, 0.6407, 0.8845], ["Mg", 0.9945, 0.6077, 0.8881], ["Mg", 0.3171, 0.6832, 0.746], ["O", 0.0922, 0.0716, 0.724], ["O", 0.8658, 0.3383, 0.6563], ["O", 0.3226, 0.1614, 0.6118], ["O", 0.6601, 0.8124, 0.9642], ["Ga", 0.5177, 0.1073, 0.8813], ["N", 0.9715, 0.5794, 0.796], ["Ga", 0.0939, 0.7828, 0.7838], ["O", 0.6147, 0.7443, 0.7906], ["O", 0.5024, 0.7396, 0.7297], ["Mg", 0.396, 0.9681, 0.8243]]}, "definitions": "The barrier for holes is the channel's valence edge less the insulator's, and that for electrons is the insulator's conduction edge less the channel's. By our own rule, the glass's valence edge passes over one filled level for every 20 anions, which in oxides usually puts it 0.2 to 0.7 eV under the highest, and with nitrogen can put it further. Its conduction edge passes over up to as many empty levels that are spread over fewer than ten atoms.", "run_times": ["r²SCAN and HSE06 on the channel's crystal (8 atoms): 8 s on 16 vCPUs (Intel Xeon).", "melt, quench and vibrations of the glass with PET-MAD, 6 runs (125 atoms): 1,481 to 2,695 s each on 4 vCPUs (AMD EPYC, Intel Xeon).", "r²SCAN relaxation of the glass in the DFT code, 6 runs (125 atoms): 164 to 1,038 s each on 16 vCPUs (AMD EPYC, Intel Xeon).", "levels of the glass in the DFT code, once with HSE06 and twice with dielectric-dependent PBE0, 6 runs (125 atoms): 477 to 850 s each on 16 vCPUs (AMD EPYC, Intel Xeon).", "melt and quench of the insulator on the channel with PET-MAD, 10 runs (304 atoms): 759 to 2,053 s each on 16 vCPUs (AMD EPYC, Intel Xeon).", "r²SCAN relaxation of the stack in the DFT code, 10 runs (400 atoms): 301 to 910 s each on 16 vCPUs (AMD EPYC, Intel Xeon)."]}